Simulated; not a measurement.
{"formula": "Cs2ZnGe3S8", "space_group": "P2_1/c", "property": "relaxed structure and ground state", "method": {"name": "HSE06", "program": "VASP 6.6.1", "in_general": "The crystal is relaxed with density functional theory in VASP, a plane-wave PAW code, using HSE06, a hybrid functional with a quarter of exact exchange at short range, with spin. DFT starts from a learned potential's guess (PET-MAD or PET-OMat) where that lies near the starting structure, and from the starting structure too where the guess goes far. A few collinear magnetic orders are tried wherever a moment survives, and the relaxation keeps the starting symmetry unless such an order lowers it. All this is at 0 K, for perfectly ordered crystals, without zero-point energy, spin–orbit coupling, a Hubbard U or long-range dispersion forces. VASP gives the energies, forces and stresses, and our own optimiser moves the atoms and the cell, with the stress corrected for the finite cutoff."}, "structure": {"cell": {"a": 7.379, "b": 17.098, "c": 15.828, "beta": 122.03}, "sites": [["Cs", "4e", 0.159, 0.0634, 0.3934], ["Cs", "4e", 0.2469, 0.6515, 0.4576], ["Zn", "4e", 0.2032, 0.1444, 0.7356], ["Ge", "4e", 0.3124, 0.6475, 0.7751], ["Ge", "4e", 0.4705, 0.0218, 0.206], ["Ge", "4e", 0.4878, 0.6858, 0.2126], ["S", "4e", 0.1746, 0.645, 0.8679], ["S", "4e", 0.179, 0.5466, 0.6647], ["S", "4e", 0.1877, 0.7477, 0.1717], ["S", "4e", 0.3172, 0.029, 0.834], ["S", "4e", 0.3167, 0.2413, 0.3338], ["S", "4e", 0.3471, 0.1384, 0.1308], ["S", "4e", 0.3732, 0.5681, 0.1372], ["S", "4e", 0.3404, 0.1467, 0.6311]], "relaxed_in": "HSE06", "starting_structure": "a calculated one from the Open Quantum Materials Database", "before_relaxation": {"space_group": "P2_1/c", "cell": {"a": 7.311, "b": 17.079, "c": 14.728, "beta": 116.02}, "sites": [["Cs", "4e", 0.1329, 0.0613, 0.3893], ["Cs", "4e", 0.2206, 0.6509, 0.4546], ["Zn", "4e", 0.2406, 0.1464, 0.743], ["Ge", "4e", 0.2767, 0.6491, 0.7772], ["Ge", "4e", 0.4628, 0.0204, 0.2021], ["Ge", "4e", 0.4766, 0.6847, 0.2061], ["S", "4e", 0.1095, 0.6475, 0.8701], ["S", "4e", 0.1696, 0.5441, 0.6673], ["S", "4e", 0.1764, 0.7418, 0.175], ["S", "4e", 0.3317, 0.0344, 0.8494], ["S", "4e", 0.3411, 0.2457, 0.3546], ["S", "4e", 0.3617, 0.1408, 0.1315], ["S", "4e", 0.3883, 0.5632, 0.1346], ["S", "4e", 0.3928, 0.149, 0.6312]]}}, "values": {"volume_Å3_per_atom": 30.23, "density_g_per_cm3": 3.16, "formation_energy_eV_per_atom": -0.819, "magnetic_order": "none"}, "notes_on_the_results": {"notes": ["Relaxed Cs₂ZnGe₃S₈: space group P2_1/c, 56 atoms in the primitive cell, 30.23 Å³ per atom, 3.16 g/cm³", "Neighbours: Cs1 has 9 S at 3.55 to 4.15 Å [1 more S at 4.55 Å]. Cs2 has 9 S at 3.65 to 4.32 Å [2 more S at 4.54 to 4.61 Å]. Zn has 4 S (1 at 2.35, 1 at 2.36 and 2 at 2.37 Å) [ZnS₄ tetrahedron]. Ge1, Ge2 and Ge3 have 4 S at 2.16 to 2.27 Å [GeS₄ tetrahedron, angles 95 to 118°]. S1 and S5 have 1 Ge at 2.16 to 2.18 Å, 1 Zn at 2.36 to 2.37 Å (Ge–S–Zn 102 to 109°) and 2 Cs at 3.56 to 3.69 Å. S2 and S7 have 2 Ge at 2.22 to 2.27 Å (84 to 103° apart) and 3 Cs at 3.69 to 4.32 Å. S3 and S6 have 2 Ge at 2.22 to 2.27 Å (85 to 102° apart) and 2 Cs at 3.84 to 4.03 Å. S4 has 1 Ge at 2.16 Å, 1 Zn at 2.37 Å (Ge–S–Zn 102°) and 3 Cs (2 at 3.79 and 1 at 3.83 Å). S8 has 1 Ge at 2.18 Å, 1 Zn at 2.35 Å (Ge–S–Zn 108°) and 1 Cs at 3.55 Å. The shortest Ge–Ge distance is 3.03 Å and Zn–Ge 3.51 Å.", "DFT ends in this structure both from the starting structure and from a learned potential's guess. Those two relaxations were in r²SCAN, from whose result HSE06 went on.", "Formation energy: −0.819 eV per atom, from bcc Cs (space group Im-3m), hcp Zn (space group P6_3/mmc), Ge (space group Fd-3m) and orthorhombic S₈ (space group Fddd).", "Magnetism: no moments.", "r²SCAN had relaxed the crystal to 28.85 Å³ per atom.", "Band gap (HSE06): no result, since the search for the band edges couldn't be completed."]}, "run_times": {"this_calculation": ["The learned potential PET-MAD, first guess at the structure, which DFT may not use (56 atoms): 15 s on 4 vCPUs (Intel Xeon).", "VASP, r²SCAN single point, 5 runs (56 atoms): from 9.3 min (2 k-points) to 43 min (20 k-points) on 16 vCPUs, summing to 1.8 h.", "The learned potential PET-OMat, finite-difference Hessian to precondition DFT's relaxation, 5 runs (56 atoms): 17 to 24 s each on 4 vCPUs, summing to 98 s.", "VASP, r²SCAN relaxation, 2 runs (56 atoms, 4 k-points): 41 min (3 steps) and 81 min (12 steps) on 32 vCPUs (AMD EPYC).", "VASP, r²SCAN relaxation, 2 runs (56 atoms, 3 k-points): 26 min (3 steps) and 2.0 h (13 steps) on 16 vCPUs (Intel Xeon).", "VASP, HSE06 relaxation (56 atoms, 2 k-points, 5 steps): 4.1 h on 32 vCPUs (AMD EPYC).", "VASP, r²SCAN single point with band energies (56 atoms, 6 k-points, bands at 38 k-points): 65 min on 16 vCPUs (Intel Xeon).", "Together these used 283 vCPU-hours."]}}